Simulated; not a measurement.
{"formula": "BaCaAg3", "space_group": "Cmcm", "property": "optical response and colour of a metal", "method": {"name": "r²SCAN", "program": "dft", "known_error": "In our tests on 21 metals, its reflectance near 633 nm missed the measured one by 4 percentage points in the median, but by 19 to 28 in copper, TiN and AuAl₂, and in an earlier test by 38 in VN."}, "notes": ["The spectrum is that of independent particles, without local fields or spin–orbit coupling. The free electrons' damping isn't calculated, but taken as 0.1 eV. The transitions between bands are smeared by 0.1 eV, and their lifetimes, which would smooth peaks and dips, are left out.", "A reflectance is a flat surface's at normal incidence, and the colour is that of its mirror reflection in daylight. They and ε are means over polarisations. The film is free-standing and has that mean ε, and the sunlight is AM1.5G. The sphere is far smaller than the wavelength, and a value for a range is a mean over photon energy.", "r²SCAN puts the filled d bands of Ag too high, so any transitions from them begin too low, in a true metal by some tenths of an eV.", "The lowest plasmon is taken as the first energy at which ε₁ rises through zero with an ε₂ under 2, or under 5 if that zero is sharp. The strongest peak of energy loss can lie far higher."], "values": {"unscreened_plasma_energy_of_free_electrons_eV": 3.93, "least_unscreened_plasma_energy_over_polarisations_eV": 3.46, "polarisation_of_plasmon_and_onset": "along c", "lowest_plasmon_eV": 7.91, "interband_onset_eV": null, "reflectance_percent": {"450 nm": 58, "550 nm": 61, "633 nm": 65, "650 nm": 66}, "permittivity_at_633_nm": {"ε1": -9.0, "ε2": 9.3}, "interband_ε2": {"0.5 eV": 48, "0.75 eV": 31, "1 eV": 26, "1.25 eV": 22, "1.5 eV": 21, "2 eV": 8.8, "3 eV": 3.8, "5 eV": 3.3}, "plasmonic_quality_−ε1/ε2_at_633_nm": 0.96, "colour_CIELAB": {"L*": 83, "a*": 2, "b*": 4, "C*": 4}, "sunlight_absorbed_by_an_opaque_piece_percent": 35, "daylight_through_a_10_nm_film_percent": 45, "width_of_hyperbolic_range_eV": 0.0, "absorption_of_a_small_sphere_in_water_um2_per_um3": {"400 to 700 nm": 41, "700 to 1350 nm": 6.4}, "mean_interband_ε2_from_800_to_2500_nm": 28}, "structure": {"cell": {"a": 4.25, "b": 28.364, "c": 4.737}, "sites": [["Ba", "4c", 0, 0.0758, 0.25], ["Ca", "4c", 0, 0.7926, 0.25], ["Ag", "4c", 0, 0.3738, 0.25], ["Ag", "4c", 0, 0.4737, 0.25], ["Ag", "4c", 0, 0.6805, 0.25]], "relaxed_in": "r²SCAN", "starting_structure": "a calculated one from the Alexandria database"}, "ground_state": {"method": "r²SCAN", "program": "dft", "energy_above_hull_meV_per_atom": 17, "magnetic_order": "none"}, "notes_on_the_results": {"notes": ["The free electrons' plasma energy is 3.93 eV (3.5 along a, 3.7 along b and 4.5 along c). The plasmon is given for light polarised along c, where the crystal conducts best. That polarisation's ε₁ first rises through zero at 4.32 eV, but with an ε₂ of 2.6 that is too damped to count as a plasmon. With such a loss a zero counts only if its width is under a fifth of its energy, and this one's width is 2.50 eV. The lowest zero that is sharp, or has little loss, is the plasmon at 7.91 eV. By axis, the lowest plasmons are: none under 8 eV (a zero at 4.14 eV is too damped) along a, 7.96 eV (a zero at 4.14 eV is too damped) along b and 7.91 eV (a zero at 4.32 eV is too damped) along c.", "Up to 8 eV, the mean ε₂ of the transitions between bands has a local peak of 4.0 at 5.6 eV. For light polarised along c, the ε₂ of the transitions between bands is already over 1 at 0.3 eV, the lowest energy that is looked at, so no onset is given. A clear window, in which it stays under 1 just above the plasmon, is looked for only where the plasmon lies under 5 eV.", "At 633 nm, by axis, ε is −4.1 + 9.5i along a, −13 + 8.2i along b and −9.6 + 10i along c. Depending on the polarisation, it reflects 52% along a, 77% along b and 67% along c, a contrast of 24 points by the unrounded values.", "Between 0.5 and 5 eV, a small sphere of it in water absorbs with its most prominent peak at 3.32 eV, where its cross-section for each volume is 104 μm² per μm³ and ε is −3.0 + 2.4i for the polarisation that absorbs most. The sphere's plasmon needs ε₁ near −3.5 and a small ε₂.", "From 5.65 eV to 5.89 eV, ε₁ is negative for one polarisation and positive for another, and that is the widest of several such stretches. But to count as hyperbolic it has to be larger in size than ε₂ in both, and no such range is 0.05 eV wide. Within that stretch it comes nearest at 5.73 eV, where ε is 0.26 + 4.4i along a, −0.21 + 3.9i along b and −0.20 + 3.5i along c."]}, "run_times": {"this_property": ["r²SCAN single point with independent-particle optics (10 atoms, 200 k-points, 176 bands, k·p interpolation between the k-points): 2.5 min on 4 vCPUs (AMD EPYC)."]}}